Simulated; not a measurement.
{"formula": "Ag2CdGeSe4", "space_group": "I-42m", "property": "Seebeck coefficient against doping and temperature", "of": {"carriers": "electrons"}, "method": {"name": "Boltzmann equation at a constant relaxation time, on HSE06's bands with spin–orbit coupling, as our own script fitted them to its levels and r²SCAN's", "program": "The DFT code and BoltzTraP2 26.3.1", "known_error": "In our tests on 16 doped crystals with gaps under 1 eV in r²SCAN, it missed 66 measured coefficients by 20 μV/K in the median, and nine in ten by under 70."}, "notes": ["BoltzTraP2 interpolated the bands from 119 k-points that symmetry leaves distinct, and misses further points near the edges by about 1 meV.", "Each mass is that of one parabolic band with as many electrons and the same conductivity or Seebeck coefficient. Those are of the electrons alone, and count the undoped crystal's own among them.", "The values without an axis are for grains of all orientations side by side.", "While one sign of carrier conducts, the coefficient depends on how the relaxation time changes with energy, and not on its length. The second set of values has scattering in proportion to the density of states, which in doped crystals missed measurements by more, nearly always falling short, and sometimes had the wrong sign.", "The highest power factor is sought among the dopings of 10¹⁷ to 10²¹ per cm³ that give the coefficient the carriers' own sign, and leave the Fermi level within 0.5 eV of the gap.", "Doping only moves the Fermi level in the static crystal's bands, which is crude at 10²¹ per cm³. Phonon drag and polarons are left out, and whether the crystal can be so doped or so heated isn't calculated.", "The remaining notes are on the crystal's structure and ground state.", "r²SCAN+rVV10 puts Cu's and Ag's filled d levels too high, so such a compound's gap is typically 0.6 to 1.1 eV too narrow, and can close."], "caution": "Some of these results are doubtful; see the notes after them.", "values": {"net_doping_per_cm3": [1e+18, 1e+19, 1e+20, 1e+21], "seebeck_coefficient_microvolt_per_K": {"300 K": [-210, -72, -22, null], "600 K": [-302, -132, -44, null], "900 K": [-356, -181, -70, null]}, "seebeck_coefficient_with_scattering_by_density_of_states_microvolt_per_K": {"300 K": [-158, -35, -1, null], "600 K": [-240, -77, -2, null], "900 K": [-291, -114, -5, null]}, "seebeck_coefficient_by_axis_microvolt_per_K": {"a": {"300 K": [-211, -71, -21, null], "600 K": [-302, -132, -44, null], "900 K": [-355, -180, -70, null]}, "c": {"300 K": [-209, -72, -22, null], "600 K": [-302, -134, -46, null], "900 K": [-358, -183, -71, null]}}, "conductivity_over_relaxation_time_1e18_per_ohm_m_s": {"300 K": [0.24, 2.1, 12, null], "600 K": [0.22, 1.9, 12, null], "900 K": [0.2, 1.8, 12, null]}, "conductivity_over_relaxation_time_by_axis_1e18_per_ohm_m_s": {"a": {"300 K": [0.25, 2.1, 13, null], "600 K": [0.22, 2.0, 12, null], "900 K": [0.2, 1.8, 12, null]}, "c": {"300 K": [0.23, 1.9, 12, null], "600 K": [0.2, 1.8, 12, null], "900 K": [0.19, 1.7, 11, null]}}, "undoped_seebeck_coefficient_microvolt_per_K": {"600 K": -514, "900 K": -340}, "undoped_seebeck_coefficient_with_scattering_by_density_of_states_microvolt_per_K": {"600 K": -687, "900 K": -448}, "undoped_seebeck_coefficient_by_axis_microvolt_per_K": {"a": {"600 K": -513, "900 K": -334}, "c": {"600 K": -516, "900 K": -353}}, "undoped_conductivity_over_relaxation_time_1e18_per_ohm_m_s": {"600 K": 0.0011, "900 K": 0.034}, "undoped_conductivity_over_relaxation_time_by_axis_1e18_per_ohm_m_s": {"a": {"600 K": 0.0012, "900 K": 0.035}, "c": {"600 K": 0.0011, "900 K": 0.032}}, "undoped_carriers_of_each_sign_per_cm3": {"600 K": 4500000000000000.0, "900 K": 1.5e+17}, "fermi_level_above_the_conduction_band_bottom_eV": {"300 K": [0.01, 0.14, 0.49, null], "600 K": [-0.05, 0.12, 0.48, null], "900 K": [-0.13, 0.08, 0.46, null]}, "conductivity_mass_in_electron_masses": {"300 K": [0.12, 0.14, 0.23, null], "600 K": [0.13, 0.15, 0.23, null], "900 K": [0.15, 0.16, 0.24, null]}, "seebeck_mass_in_electron_masses": {"300 K": [0.1, 0.11, 0.15, null], "600 K": [0.11, 0.12, 0.16, null], "900 K": [0.12, 0.13, 0.17, null]}, "highest_power_factor_over_relaxation_time_1e10_W_per_m_K2_s": {"300 K": 1.2, "600 K": 3.4, "900 K": 6.2}, "doping_at_that_power_factor_per_cm3": {"300 K": 3e+18, "600 K": 1e+19, "900 K": 2e+19}, "seebeck_coefficient_at_that_power_factor_microvolt_per_K": {"300 K": -137, "600 K": -132, "900 K": -131}, "gap_of_these_bands_eV": 0.81}, "structure": {"cell": {"a": 5.856, "c": 12.126}, "sites": [["Ag", "4d", 0, 0.5, 0.25], ["Cd", "2a", 0, 0, 0], ["Ge", "2b", 0, 0, 0.5], ["Se", "8i", 0.2286, 0.2286, 0.3812]], "relaxed_in": "r²SCAN+rVV10", "starting_structure": "a calculated one, made by putting other elements into a structure from the Materials Project or the Crystallography Open Database and relaxing it with the learned potential PET-OMat"}, "ground_state": {"method": "r²SCAN+rVV10", "program": "dft", "energy_above_hull_meV_per_atom": 21, "magnetic_order": "none"}, "notes_on_the_results": {"notes": ["The bands are r²SCAN's, corrected by a fit to HSE06's own levels at 35 k-points. Near the edges the fit misses a point that is left out of it by about 4 meV, on average.", "The bands have a gap of 0.81 eV, against a gap of 0.25 eV in r²SCAN with spin–orbit coupling. HSE06 was made self-consistent on a thin k-mesh, which can widen a narrow gap by about 0.05 eV.", "Within 0.3 eV of their bottom, the conduction bands have minima at Γ (one valley).", "The undoped values hang on the gap, and the coefficient above all on the assumption that electrons and holes have the same relaxation time. At 600 K they hold only for a perfect crystal, since a real one's defects can outnumber so few carriers. At 300 K the gap is too wide for the sums to give them.", "A null Seebeck coefficient at one doping is where the Fermi level would lie over 0.5 eV beyond the gap, which wasn't calculated."]}, "run_times": {"this_property": ["r²SCAN single point, 2 runs (8 atoms): 10 s (75 k-points) and 18 s (200 k-points) on 4 vCPUs (AMD EPYC).", "r²SCAN single point with band energies, 2 runs (8 atoms, 147 k-points): 12 s (bands at 3 k-points) and 26 s (bands at 70 k-points) on 4 vCPUs (AMD EPYC).", "r²SCAN+SOC single point with band energies, 6 runs (8 atoms, 5×5×5 k-mesh): from 14 s (bands at 4 k-points) to 34 s (bands at 84 k-points) on 16 vCPUs (AMD EPYC), summing to 2.2 min.", "Gaussian-process model of a hybrid's correction to the bands, 3 runs: 1 s each on 4 vCPUs (AMD EPYC), summing to 3 s.", "HSE06+SOC single point with band energies, 2 runs (8 atoms, 16 k-points, light settings): 3.1 min (bands at 12 k-points) and 4.4 min (bands at 18 k-points) on 16 vCPUs (AMD EPYC).", "BoltzTraP2, band interpolation and Boltzmann transport (8 atoms, 8 bands, 119 irreducible k-points): 5 s on 4 vCPUs (AMD EPYC).", "BoltzTraP2, band interpolation and search for valleys (8 atoms, 8 bands, 119 irreducible k-points): 6 s on 4 vCPUs (AMD EPYC).", "Together these used 2.7 vCPU-hours."]}}